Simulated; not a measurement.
{"material": "amorphous SiO₂/largely crystalline HfO₂ with an oxide layer of 50% Ba and 50% Bi", "family": "dipole layers between amorphous silica and largely crystalline hafnia", "design": {"dopant": "Ba", "codopant": "Bi", "share": 50}, "added_cations_1e14_per_cm2": {"Ba": 3.63, "Bi": 3.63}, "method": "Learned potentials made this structure. NEP89 quenched the two films, and PET-MAD relaxed them, and then, with every mass set to 25 u, melted the middle of the stack at 5000 K, held it at 3200 K for 4.5 ps, cooled it to 1400 K in 9 ps and then to 100 K, and relaxed it. r²SCAN at 500 eV (PAW, Γ point, dipole correction) then relaxed it for up to 12 steps, towards 0.12 eV/Å. Atoms tagged 0 stayed where the potentials put them, and those tagged 2 moved as one body. The undoped stacks' and crystalline oxides' values were calculated beforehand in the DFT code, with the same PAW files. A threshold shift is the vacuum step of a blank, which is the same stack with a layer of HfO₂, less this stack's.", "check_against_measurements": "This method missed its check: for six elements, differences between mean shifts were 0.32 V off, where 0.25 was allowed and predicting no change gives 0.44. That supports a large change's direction, and not its size. The other quantities are unchecked. No measured shift was compared for Ba. No measured shift was compared for Bi.", "limits": "There is no silicon channel, gate metal or fixed charge, and the layer was put at the interface by hand. The potentials have no explicit long-range electrostatics. PET-MAD's energies favour large dipoles more than r²SCAN's do, so it probably exaggerates differences between layers. The slab's free faces can set its gap. The melt's height is fixed by an assumed volume for each oxide, which the added thickness mostly repeats.", "note": "This is one small glass. Its step scatters from glass to glass by 0.6 to 1.2 V, depending on the layer, so only the mean of many is a prediction. A state's shares are as the DFT code divides it among the atoms, and another division would give other shares.", "zero_of_the_shifts": "The blank only adds HfO₂ to HfO₂, which should shift nothing, yet its vacuum step lies 0.26 ± 0.05 V from that of the stack with no layer, for an unknown cause. So the zero of these shifts is unsure by about that much, and those from the blank were mostly more negative than the measured ones.", "threshold_shift_of_all_cells_V": {"mean": -1.156, "standard_error": 0.077, "cells": 127, "mean_from_the_stack_with_no_layer": -0.893}, "r2SCAN": {"vacuum_step_hafnia_less_silica_eV": 0.224, "slab_gap_eV": 3.214, "highest_filled_state_shares": {"O": 0.95, "Si": 0.0, "Hf": 0.05, "Bi": 0.0, "Ba": 0.0}, "lowest_empty_state_shares": {"O": 0.47, "Si": 0.01, "Hf": 0.03, "Bi": 0.46, "Ba": 0.03}, "threshold_shift_V": -1.808, "largest_force_left_eV_per_angstrom": 0.111, "dopants": {"Ba": {"effective_coordination_number": 5.91, "oxygen_bond_angstrom": 2.745, "share_of_its_oxygens_on_Si": 0.35, "share_of_its_oxygens_on_Hf": 0.65}, "Bi": {"effective_coordination_number": 3.77, "oxygen_bond_angstrom": 2.215, "share_of_its_oxygens_on_Si": 0.29, "share_of_its_oxygens_on_Hf": 0.71}}, "Si_O_Si_bridges": 45, "oxygens_on_one_Si": 6, "O_O_bonds": 0}, "structure_from_the_learned_potentials": {"cell_angstrom": [10.5, 10.5, 30.0], "elements": "O O Si O O O O Si O O O Si O O O Si O Si Si O O O O O O O Si O Si Si O O O Si O O Si O Si O Si O O O O Si O O Si O Si O O O O Si O O Si O O Si Si O O Si Si O Si Si O O O Hf O Hf O Hf Hf Hf Hf Hf O O O O O Hf O O O O O O O Hf O Hf O Hf O Hf O O Hf O Hf O Hf O O O Hf O O O O Hf O O O O O Hf O Hf Hf O O O Hf O Hf O O O O Hf O Hf O O O O Bi O O Bi Ba O O O Bi O O Bi O O Ba O Ba Ba", "tags": "011101100111100111110100110110010101000001100110000011000111101100001101111222121222221211121211222122211122121111222122121211211211111122222121111111111111111111", "positions_angstrom": [[8.967, 6.445, 8.452], [10.148, 0.899, 13.137], [2.571, 2.919, 11.768], [5.072, 6.623, 10.107], [9.405, 0.626, 8.338], [8.448, 8.203, 12.942], [9.422, 4.774, 10.606], [9.169, 3.607, 6.583], [5.308, 5.463, 5.624], [2.99, 5.937, 14.717], [7.93, 2.986, 11.826], [7.639, 7.12, 12.106], [6.03, 7.449, 12.387], [7.286, 8.563, 8.215], [1.901, 3.538, 7.864], [0.824, 0.442, 12.117], [8.302, 0.564, 10.625], [2.028, 4.359, 9.238], [9.55, 10.475, 9.772], [2.944, 9.592, 10.092], [4.008, 9.13, 7.704], [3.606, 4.723, 9.387], [6.119, 5.39, 8.056], [0.86, 5.498, 9.125], [4.087, 9.854, 12.666], [6.442, 2.508, 9.732], [3.455, 10.267, 8.7], [8.016, 5.571, 12.568], [3.033, 9.2, 11.679], [6.698, 5.622, 6.505], [3.082, 10.198, 5.542], [0.338, 0.469, 10.574], [2.336, 0.606, 7.876], [7.361, 1.825, 10.908], [7.866, 4.524, 6.158], [2.015, 1.504, 12.277], [9.377, 0.523, 6.711], [7.292, 7.122, 6.149], [1.704, 3.716, 6.262], [3.676, 7.601, 5.409], [1.979, 0.696, 6.281], [1.501, 9.46, 12.32], [1.949, 8.253, 19.41], [3.804, 6.419, 7.588], [4.608, 0.813, 9.222], [3.711, 4.781, 13.847], [6.041, 1.105, 11.609], [8.884, 2.026, 6.258], [8.414, 7.812, 9.126], [9.402, 3.874, 8.168], [4.685, 5.792, 8.78], [0.396, 0.261, 6.133], [1.659, 3.498, 10.562], [2.613, 3.849, 13.066], [2.661, 4.949, 5.699], [9.754, 5.168, 9.073], [0.123, 4.007, 5.9], [9.906, 3.681, 13.148], [9.889, 2.26, 14.098], [4.566, 5.384, 12.554], [7.779, 7.282, 10.511], [7.172, 8.71, 6.581], [8.878, 4.284, 12.035], [4.03, 2.664, 11.124], [8.358, 9.813, 6.212], [4.127, 9.036, 6.088], [3.829, 6.07, 6.006], [2.122, 2.226, 5.705], [4.719, 6.732, 11.688], [5.107, 1.771, 10.387], [5.762, 9.239, 5.915], [9.56, 8.872, 9.558], [2.51, 3.073, 18.013], [6.89, 3.418, 19.203], [8.374, 2.079, 14.698], [3.841, 9.513, 23.057], [0.34, 5.632, 24.536], [2.088, 1.677, 24.16], [5.12, 8.863, 17.533], [7.337, 4.269, 23.067], [5.754, 6.502, 20.527], [2.09, 6.929, 24.165], [9.079, 5.68, 22.585], [7.341, 8.077, 24.591], [9.077, 0.429, 22.573], [0.339, 8.075, 24.587], [3.803, 9.915, 21.005], [0.339, 4.266, 23.062], [6.013, 1.799, 19.818], [8.613, 8.615, 15.698], [6.83, 3.315, 17.178], [5.592, 8.399, 22.776], [6.289, 7.272, 16.954], [2.088, 5.678, 22.581], [5.547, 8.292, 19.46], [1.356, 8.274, 17.454], [7.337, 2.824, 24.589], [7.339, 9.515, 23.057], [9.086, 3.153, 22.773], [9.052, 8.669, 20.319], [9.088, 8.399, 22.773], [0.338, 9.514, 23.058], [7.334, 0.382, 24.531], [8.728, 5.494, 18.462], [8.229, 6.905, 17.075], [0.272, 9.764, 20.953], [9.085, 1.679, 24.159], [5.587, 3.153, 22.775], [2.158, 10.234, 19.836], [5.59, 5.681, 22.583], [3.262, 7.808, 16.957], [1.251, 10.205, 17.926], [9.124, 5.404, 20.422], [8.905, 2.948, 19.613], [3.84, 0.379, 24.53], [2.091, 3.15, 22.77], [0.339, 2.822, 24.582], [9.75, 1.485, 20.683], [5.586, 0.43, 22.571], [3.84, 8.074, 24.587], [7.348, 4.497, 20.98], [2.089, 8.4, 22.773], [6.651, 10.174, 17.866], [5.591, 6.928, 24.169], [3.957, 10.352, 18.58], [2.125, 3.52, 19.908], [5.587, 1.675, 24.16], [1.35, 9.005, 15.399], [8.442, 5.508, 15.644], [0.331, 0.382, 24.53], [5.585, 10.379, 20.166], [9.112, 8.469, 18.293], [1.976, 6.595, 20.623], [9.014, 0.243, 19.434], [7.789, 7.053, 20.537], [0.389, 4.311, 20.929], [7.336, 5.632, 24.547], [9.088, 6.93, 24.169], [3.836, 2.822, 24.589], [3.839, 4.266, 23.064], [2.086, 0.427, 22.577], [10.383, 7.048, 20.578], [3.839, 5.632, 24.539], [7.33, 9.628, 20.99], [10.121, 7.728, 14.57], [1.89, 5.427, 19.036], [0.489, 2.382, 15.243], [7.061, 3.858, 15.182], [6.544, 9.994, 13.707], [1.178, 1.638, 20.146], [5.703, 5.116, 19.126], [3.857, 6.9, 20.895], [8.645, 10.402, 17.348], [0.072, 6.911, 16.633], [4.608, 3.9, 14.864], [3.308, 8.272, 14.695], [3.632, 4.067, 20.934], [3.327, 7.574, 11.791], [4.037, 5.181, 17.239], [4.731, 9.656, 15.631], [2.742, 1.25, 16.27], [0.106, 4.262, 17.013]]}, "structure_after_r2SCAN": {"cell_angstrom": [10.5, 10.5, 30.0], "elements": "O O Si O O O O Si O O O Si O O O Si O Si Si O O O O O O O Si O Si Si O O O Si O O Si O Si O Si O O O O Si O O Si O Si O O O O Si O O Si O O Si Si O O Si Si O Si Si O O O Hf O Hf O Hf Hf Hf Hf Hf O O O O O Hf O O O O O O O Hf O Hf O Hf O Hf O O Hf O Hf O Hf O O O Hf O O O O Hf O O O O O Hf O Hf Hf O O O Hf O Hf O O O O Hf O Hf O O O O Bi O O Bi Ba O O O Bi O O Bi O O Ba O Ba Ba", "tags": "011101100111100111110100110110010101000001100110000011000111101100001101111222121222221211121211222122211122121111222122121211211211111122222121111111111111111111", "positions_angstrom": [[8.967, 6.445, 8.452], [10.121, 1.001, 13.154], [2.564, 2.951, 11.782], [5.037, 6.675, 10.072], [9.405, 0.626, 8.338], [8.395, 8.269, 12.864], [9.423, 4.823, 10.603], [9.169, 3.607, 6.583], [5.308, 5.463, 5.624], [2.975, 6.086, 14.601], [7.943, 3.018, 11.759], [7.576, 7.173, 12.072], [5.975, 7.503, 12.357], [7.286, 8.563, 8.215], [1.901, 3.538, 7.864], [0.787, 0.504, 12.14], [8.261, 0.566, 10.597], [2.028, 4.361, 9.24], [9.534, 10.484, 9.782], [2.861, 9.592, 10.04], [4.008, 9.13, 7.704], [3.608, 4.72, 9.377], [6.119, 5.39, 8.056], [0.86, 5.498, 9.125], [4.074, 9.934, 12.528], [6.413, 2.513, 9.713], [3.455, 10.267, 8.7], [7.941, 5.615, 12.515], [2.986, 9.238, 11.63], [6.698, 5.622, 6.505], [3.082, 10.198, 5.542], [0.299, 0.519, 10.594], [2.336, 0.606, 7.876], [7.346, 1.845, 10.885], [7.866, 4.524, 6.158], [1.992, 1.549, 12.296], [9.377, 0.523, 6.711], [7.292, 7.122, 6.149], [1.704, 3.716, 6.262], [3.676, 7.601, 5.409], [1.979, 0.696, 6.281], [1.47, 9.518, 12.31], [1.803, 8.671, 19.328], [3.804, 6.419, 7.588], [4.608, 0.813, 9.222], [3.69, 4.896, 13.794], [6.038, 1.15, 11.62], [8.884, 2.026, 6.258], [8.414, 7.812, 9.126], [9.402, 3.874, 8.168], [4.685, 5.792, 8.78], [0.396, 0.261, 6.133], [1.653, 3.512, 10.564], [2.607, 3.89, 13.075], [2.661, 4.949, 5.699], [9.754, 5.168, 9.073], [0.123, 4.007, 5.9], [9.86, 3.781, 13.135], [9.804, 2.374, 14.095], [4.529, 5.415, 12.462], [7.726, 7.289, 10.476], [7.172, 8.71, 6.581], [8.835, 4.343, 12.011], [4.011, 2.674, 11.119], [8.358, 9.813, 6.212], [4.127, 9.036, 6.088], [3.829, 6.07, 6.006], [2.122, 2.226, 5.705], [4.672, 6.793, 11.652], [5.092, 1.775, 10.397], [5.762, 9.239, 5.915], [9.555, 8.877, 9.569], [2.396, 3.434, 17.934], [6.818, 3.867, 19.061], [8.268, 2.214, 14.631], [3.695, 10.014, 22.934], [0.194, 6.133, 24.414], [1.942, 2.178, 24.037], [4.974, 9.238, 17.42], [7.191, 4.77, 22.944], [5.611, 6.904, 20.393], [1.944, 7.43, 24.042], [8.934, 6.18, 22.462], [7.196, 8.578, 24.469], [8.931, 0.93, 22.451], [0.193, 8.576, 24.464], [3.652, 10.411, 20.862], [0.193, 4.767, 22.939], [5.918, 2.229, 19.611], [8.506, 8.839, 15.559], [6.883, 3.671, 17.039], [5.446, 8.9, 22.653], [6.101, 7.623, 16.78], [1.942, 6.179, 22.458], [5.444, 8.734, 19.335], [1.185, 8.59, 17.377], [7.191, 3.325, 24.466], [7.193, 10.016, 22.934], [8.94, 3.654, 22.65], [8.887, 9.107, 20.173], [8.942, 8.9, 22.65], [0.192, 10.015, 22.935], [7.188, 0.883, 24.408], [8.49, 5.839, 18.38], [8.028, 7.24, 16.978], [0.099, 10.248, 20.814], [8.939, 2.179, 24.036], [5.441, 3.653, 22.652], [2.0, 10.647, 19.69], [5.444, 6.182, 22.46], [3.103, 8.118, 16.892], [1.101, 10.553, 17.79], [8.983, 5.877, 20.33], [8.809, 3.365, 19.51], [3.695, 0.88, 24.407], [1.945, 3.65, 22.647], [0.193, 3.323, 24.459], [9.597, 1.837, 20.531], [5.44, 0.93, 22.448], [3.694, 8.575, 24.464], [7.198, 4.953, 20.854], [1.943, 8.9, 22.65], [6.525, 10.539, 17.571], [5.445, 7.429, 24.047], [3.833, 10.75, 18.413], [1.986, 3.94, 19.799], [5.441, 2.176, 24.037], [1.166, 9.184, 15.313], [8.331, 5.878, 15.515], [0.185, 0.882, 24.407], [5.44, 10.825, 20.034], [8.954, 8.814, 18.148], [1.829, 6.977, 20.485], [8.865, 0.646, 19.217], [7.63, 7.513, 20.42], [0.288, 4.85, 20.802], [7.19, 6.133, 24.424], [8.942, 7.43, 24.046], [3.69, 3.322, 24.466], [3.693, 4.767, 22.941], [1.94, 0.928, 22.454], [10.23, 7.516, 20.418], [3.693, 6.132, 24.416], [7.199, 10.129, 20.856], [9.996, 7.774, 14.541], [1.745, 5.829, 18.876], [0.357, 2.555, 15.27], [7.005, 4.117, 15.04], [6.48, 10.043, 13.738], [1.013, 2.071, 20.002], [5.598, 5.538, 18.96], [3.715, 7.323, 20.7], [8.547, 10.727, 17.137], [-0.059, 7.142, 16.634], [4.619, 4.061, 14.831], [3.137, 8.493, 14.657], [3.481, 4.556, 20.799], [3.274, 7.616, 11.744], [3.876, 5.512, 17.145], [4.491, 9.962, 15.496], [2.671, 1.579, 16.201], [-0.138, 4.474, 17.035]]}, "run_times": ["melt and quench of 2 cells with the learned potential PET-MAD, 64 runs (162 atoms): 2,281 to 5,493 s each on 4 vCPUs (AMD EPYC, Intel Xeon).", "r²SCAN relaxation, 128 runs (162 atoms): 98 to 1,058 s each on 16 vCPUs (AMD EPYC, Intel Xeon).", "HSE06 single point, 4 runs (162 atoms): 398 to 1,083 s each on 16 vCPUs (AMD EPYC, Intel Xeon)."]}